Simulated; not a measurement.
{"material": "amorphous In₇₂Hf₂₈ oxide", "nominal_atomic_percent": {"Hf": 10.61, "In": 27.27, "O": 62.12}, "how_its_cells_were_made": "The learned potential PET-MAD-S 1.6 cooled 6 melts of about 102 atoms (starting temperature 4200 to 4500 K) at 92 to 98 K/ps, with its pressure corrected to DFT's, to 45% of their starting temperature, and then to 300 K in a few ps. VASP, in r²SCAN+rVV10 without spin, then relaxed each glass's atoms and volume at 0 K. Springs kept the hot anions from pairing. So fast a quench leaves more disorder than a real glass has, and the composition may really crystallise or unmix.", "cell": "Number 4 of 6. One cell's values scatter about the glass's.", "atoms_in_the_cell": {"Hf": 11, "In": 28, "O": 64}, "structure": {"method": "A learned potential's quench, last relaxed in r²SCAN+rVV10 by our DFT code.", "cubic_cell_side_angstrom": 11.004, "positions_angstrom": {"Hf": [[1.22, 2.0, 3.04], [5.08, 4.84, 1.32], [10.86, 7.3, 0.16], [3.28, 3.1, 6.06], [4.63, 7.97, 7.63], [3.39, 6.53, 5.03], [3.07, 2.47, 0.06], [4.87, 1.74, 2.72], [10.81, 2.41, 0.27], [10.87, 6.86, 3.37], [8.79, 7.38, 8.58]], "In": [[4.11, 8.0, 2.18], [8.54, 5.37, 5.91], [0.5, 0.71, 5.9], [3.27, 6.36, 10.1], [10.55, 10.15, 3.21], [6.38, 1.66, 10.72], [1.36, 10.34, 0.24], [6.13, 3.79, 4.81], [9.02, 10.16, 0.44], [6.58, 7.52, 10.64], [8.38, 4.6, 10.53], [8.54, 2.0, 2.61], [8.72, 2.66, 7.89], [10.56, 10.65, 8.63], [3.74, 0.63, 7.95], [6.91, 7.91, 4.96], [4.3, 10.12, 10.64], [7.15, 10.43, 8.5], [5.75, 4.28, 8.36], [2.12, 4.91, 2.36], [0.35, 4.12, 5.38], [10.02, 8.64, 5.97], [7.85, 6.46, 2.62], [1.41, 8.05, 8.12], [3.36, 10.29, 4.87], [6.51, 10.03, 2.61], [7.9, 0.52, 5.38], [0.45, 4.53, 8.7]], "O": [[4.2, 9.86, 6.81], [1.15, 6.71, 1.63], [3.37, 8.43, 9.22], [6.71, 1.19, 1.88], [5.08, 3.4, 10.86], [8.1, 7.28, 6.63], [0.41, 8.91, 9.82], [10.6, 0.44, 10.55], [9.98, 5.31, 4.37], [7.95, 0.36, 10.18], [2.96, 9.22, 0.96], [10.83, 9.19, 1.32], [9.92, 4.28, 7.06], [7.11, 5.62, 4.37], [4.57, 10.8, 3.22], [8.92, 3.1, 0.93], [6.75, 9.97, 4.79], [8.7, 8.26, 10.53], [10.42, 1.18, 2.19], [1.53, 5.9, 4.25], [8.96, 9.44, 7.96], [6.03, 9.36, 0.59], [4.63, 6.01, 8.57], [0.72, 9.82, 7.05], [10.81, 2.23, 4.6], [1.69, 4.05, 7.01], [7.47, 1.06, 7.27], [1.62, 1.29, 1.04], [10.55, 7.22, 7.46], [6.22, 7.9, 2.88], [3.37, 8.34, 4.08], [4.47, 1.03, 0.69], [8.94, 7.77, 4.04], [4.76, 6.83, 0.47], [1.39, 3.11, 10.1], [0.38, 8.51, 4.32], [6.37, 8.47, 8.66], [2.1, 3.31, 4.35], [1.3, 6.34, 9.6], [3.11, 4.7, 0.45], [4.28, 2.76, 7.83], [0.55, 3.58, 1.87], [7.36, 6.0, 9.2], [9.75, 10.59, 5.16], [2.75, 7.25, 6.76], [2.68, 0.45, 9.77], [5.86, 3.62, 2.67], [5.39, 0.28, 9.22], [8.55, 10.38, 2.43], [7.76, 2.35, 4.45], [4.3, 4.75, 5.56], [1.51, 0.1, 3.92], [3.98, 5.87, 2.87], [9.65, 6.58, 1.67], [7.09, 4.02, 6.73], [4.71, 2.17, 4.74], [5.18, 7.28, 5.85], [6.99, 5.61, 0.9], [10.4, 1.38, 7.55], [3.24, 2.81, 2.14], [9.92, 3.34, 9.62], [9.88, 6.05, 9.85], [7.23, 3.15, 9.39], [2.6, 1.06, 6.23]]}}, "density": {"method": "The volume that VASP's r²SCAN+rVV10 gave after the learned potential's quench.", "known_error": "It was 4% from the measured density (root mean square) in 45 oxide glasses and dense films.", "g_per_cm3": 7.73}, "thermal_conductivity": {"method": "Calculated by the harmonic theory of Allen and Feldman, in r²SCAN+rVV10 without spin, by our plane-wave PAW DFT code. That relaxed the cell's atoms again at its volume, to 0.003 eV/Å, and found its force constants by perturbation theory, at 500 eV and Γ. They were interpolated to 4×4×4 wavevectors, with the long-ranged forces of the Born charges. A mode's diffusivity sums its couplings to the others by the heat flux, and we gave that sum's delta function a Gaussian's standard deviation of 0.99 meV, which is four spacings of the lower half of the modes. The modes have Bose–Einstein statistics, and the structure is frozen at every temperature. Anharmonicity, the long free paths of sound waves, any electrons' heat and a film's interfaces are left out.", "known_error": "It usually reads low, and it failed its check on films. For about 55 bulk oxide glasses at room temperature, it gave a median 0.8 of the measured value, and 0.65 to 1.1 for eight in ten. About a quarter of those were measured as diffusivities, which we multiplied by our own heat capacities. For 19 oxide and nitride films the median was 0.8 too, but that range was 0.5 to 1.6, and it predicted the changes between one laboratory's films no better than assuming none. In–Zn and In–Ga–Zn oxides read 0.45 to 0.75, and no oxide of Hf or Zr could be checked. Other temperatures are nearly unchecked, and the cold values can be much lower still, as Si₃N₄'s was at 100 K.", "at_300_k_w_per_m_k": 0.832, "along_x_y_and_z_at_300_k_w_per_m_k": [0.819, 0.798, 0.878], "by_temperature_w_per_m_k": {"100 K": 0.443, "150 K": 0.594, "200 K": 0.704, "250 K": 0.779, "300 K": 0.832, "400 K": 0.895, "500 K": 0.929, "600 K": 0.949}}, "dielectric_response": {"method": "Perturbation theory in r²SCAN+rVV10 by our DFT code, on a shifted 2×2×2 mesh, with the ions' part from the harmonic modes at Γ. One soft mode can dominate that part in a cell.", "known_error": "These weren't themselves checked against measurements. In 356 oxide cells both constants were a median 2% above those of a method in VASP, whose static constant erred by about 25% against measured oxides. That one was 1.6 to 1.8 times too high for five of nine films with much La or Zr, and only 0.4 to 0.6 of the four highest measured constants, those of Nb₂O₅, SrTa₂O₆, LaLuO₃ and a bismuth borate.", "electronic_dielectric_constant": 4.39, "static_dielectric_constant": 17.6, "mean_born_charges_e": {"Hf": 4.86, "In": 3.32, "O": -2.29}}, "run_times": ["r²SCAN+rVV10 relaxation, perturbation theory with a field and Allen–Feldman sums in our DFT code (103 atoms): 779 s on 16 vCPUs (AMD EPYC)."]}